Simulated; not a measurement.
{"formula": "ZnSn2", "space_group": "Fm-3m", "property": "Bader charges", "method": {"name": "r²SCAN, with Bader's analysis of the density", "program": "our DFT code", "known_error": "In our tests on over 100 crystals, our DFT code's and VASP's mean charges of an element differed by 0.01 e in the median, and by about 0.3 e at most, in perchlorates, where our DFT code's match a calculation with all the electrons."}, "notes": ["A Bader charge is not an oxidation state: in a salt it's usually smaller, and in an alloy it also counts how the atoms share the space.", "Our own script averages the atoms' charges, and gives any maximum of the density on a bond between two like atoms of a non-metal or metalloid to those atoms.", "Electrons between the atoms, as in an electride, count as an atom's unless the density has a maximum there.", "The values leave out spin–orbit coupling.", "The remaining notes are on the crystal's structure and ground state.", "r²SCAN puts grey tin, the reference for Sn, about 0.1 eV per atom too far below white tin, the metal (against the real difference in Mehl et al., arXiv:2010.07168). So a metal's formation energy can be about 0.1 eV too high for each Sn atom, as our fit to measured intermetallics also finds, with a wide scatter. That changes its energy above the hull only where elemental Sn is a competing phase."], "values": {"mean_charges_e": {"Zn": -0.03, "Sn": 0.01}, "mean_basin_volumes_Å3": {"Zn": 17.3, "Sn": 28.8}}, "structure": {"cell": {"a": 6.688}, "sites": [["Zn", "4a", 0, 0, 0], ["Sn", "8c", 0.25, 0.25, 0.25]], "relaxed_in": "r²SCAN", "starting_structure": "a calculated one from the Alexandria database"}, "ground_state": {"method": "r²SCAN", "program": "our DFT code", "energy_above_hull_meV_per_atom": 158, "magnetic_order": "none"}, "run_times": {"this_property": ["Our DFT code, r²SCAN single point with Bader charges (3 atoms, 14×14×14 k-mesh): 11 s on 4 vCPUs (Intel Xeon)."]}}